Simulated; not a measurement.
{"formula": "CuNbO3", "space_group": "R-3", "property": "elastic stiffness", "method": {"name": "r²SCAN, from the stresses under strains of about 1% with the atoms relaxed, at 0 K", "program": "dft", "known_error": "In our tests of r²SCAN on semiconductors and insulators without moments, the bulk modulus was typically 6% from the measured one (167 crystals), and the shear modulus 4%, mostly too high (57)."}, "notes": ["The constants are the independent ones, in Voigt's notation, with x along a and y in the plane of a and b.", "The remaining notes are on the crystal's structure and ground state.", "r²SCAN binds monovalent Cu in oxides too weakly against divalent Cu and the metal, by about 0.1 eV for each Cu atom in our test against measurement. So it makes Cu₂O unstable against CuO and Cu, though the real one is stable.", "r²SCAN puts Cu's and Ag's filled d levels too high, so such a compound's gap is typically 0.8 to 1.5 eV too narrow, and can close."], "caution": "The crystal's structure or ground state is in some doubt; see the notes after the results.", "values": {"bulk_modulus_GPa": null, "shear_modulus_GPa": null, "young_modulus_GPa": null, "poisson_ratio": null, "elastically_stable": false, "elastic_constants_GPa": {"C11": 238, "C12": 145, "C13": 64.7, "C33": 135, "C44": -5.6, "C14": 10.5, "C15": -11.9}, "density_g_per_cm3": 5.97}, "structure": {"cell": {"a": 5.259, "c": 14.244}, "sites": [["Cu", "6c", 0, 0, 0.128], ["Nb", "6c", 0, 0, 0.3523], ["O", "18f", 0.0138, 0.3719, 0.923]], "relaxed_in": "r²SCAN", "starting_structure": "a calculated one from the Open Quantum Materials Database"}, "ground_state": {"method": "r²SCAN", "program": "dft", "energy_above_hull_meV_per_atom": 106, "magnetic_order": "none"}, "notes_on_the_results": {"notes": ["The crystal is mechanically unstable, and has no moduli: a strain in the proportions ε₁ = −0.1, ε₂ = 0.1, ε₄ = 1, ε₆ = −0.2 lowers its energy.", "The remaining notes are on the crystal's structure and ground state.", "Another structure of this formula, a measured one (COD 1530352) in space group C2/m, lies 74 meV per atom below the crystal."]}, "run_times": {"this_property": ["r²SCAN relaxation in a fixed cell for the elastic constants, 5 runs (10 atoms, 196 k-points): from 6 s (1 step) to 16 s (6 steps) on 16 vCPUs (AMD EPYC), summing to 65 s."]}}